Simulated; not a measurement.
{"property": "adsorption energy", "adsorbate": "CH3F", "adsorbate_name": "fluoromethane", "adsorbate_formula": "CH3F", "surface": "bare α-Al₂O₃(0001)", "series": ["Adsorption of the fluoromethanes on bare α-Al₂O₃(0001), changing the number of F", "Adsorption of compounds of C on bare α-Al₂O₃(0001), changing the ligands", "Adsorption of CH3F on bare oxides, changing the oxide", "Adsorption of CH3F on α-Al₂O₃(0001), changing how the surface is ended"], "definition": "The energy of the slab with one adsorbate, less those of the relaxed clean slab and the free adsorbate, so that a negative one means binding. It has no zero-point, thermal or spin–orbit term.", "method": "Plane-wave PAW DFT, with a dipole correction and Gaussian smearing of 0.01 eV, extrapolated to none. r²SCAN+rVV10 relaxed the slabs at a cutoff of 570 eV with the Γ point. rev-vdW-DF2, RPBE-D3, HSE06-D3 and ωB97M-V are self-consistent single points on those structures, at 510 eV (570 for ωB97M-V). D3 is the dftd3 library's, with zero damping for RPBE and Becke–Johnson damping for HSE06. The free adsorbate is in a box, at Γ. The DFT code's cutoffs are the middle of a smooth edge, and its single points have its search for lower electronic states. The slab's runs have no spin, and that with the adsorbate was tested for a magnetic state.", "slab": "The slab was cut from the bulk crystal, with 4 Al–O₃–Al layers, of which the lowest is held. Its back is bare and relaxed. Its cell has 56 Al and 84 O, and one adsorbate on one side, which is 0.73 per nm².", "search": "The learned potential PET-MAD with D3 proposed poses from 80 starts and 48 further moves. DFT took a few steps in 9 trials, and went on to relax 4. The search was for the whole molecule, and didn't look for its reactions, whose products may lie much lower. Starts were put in contact, so a barrier may lie between the gas and a structure here.", "known_errors": "Against 25 measured energies of small molecules on bare MgO, TiO₂ and ZnO, r²SCAN+rVV10 passed our check. It missed them by 0.12 eV on average (20% of their mean), always binding too strongly, and changes between like cases by 0.08 eV (23%). The other methods' errors in the energies were 9% in rev-vdW-DF2, 17% in RPBE-D3, 24% in HSE06-D3 and 19% in ωB97M-V. None of those adsorbates had F, so this case counts as unchecked. In 76 adsorptions of molecules on silicon and, less often, its oxide and nitride, mostly weak ones, the mean differences from our values corrected to CCSD(T) were 8% (0.05 eV) for r²SCAN+rVV10, 10% for rev-vdW-DF2, 12% for ωB97M-V, 15% for RPBE-D3 and 17% for HSE06-D3. In 70 random cases, two searches that were at least as thorough as this one differed by over 0.05 eV in five (by up to 1.2 eV, or about 50%), and in a sixth only one of them found a minimum with the molecule whole. So a lower structure is missed in a few per cent or more. In 25 cases, 1.3 to 2 times the area moved the energy by 0.02 eV on average (1%), and 0.19 at most. In 27 cases on nine crystalline faces, a slab half as thick again moved it by 0.01 eV on average (1%) and 0.08 at most, but on rutile TiO₂(110) the thickness moved it by up to 0.3 eV (12%).", "adsorption_energy_eV": {"r²SCAN+rVV10": -1.08, "rev-vdW-DF2": -0.91, "RPBE-D3": -0.82, "HSE06-D3": -1.0, "ωB97M-V": -1.06}, "agreement": "The 5 functionals agree on the sign. They span 0.26 eV, or 24% of r²SCAN+rVV10's value.", "log10_of_the_desorption_rate_per_s": {"about": "Only an estimate, which takes the binding energy for the barrier. Its prefactor of 1e15 per second is assumed, and could be off by two or three powers of ten. Each 0.1 eV of error in the energy is about another, and r²SCAN+rVV10 mostly binds too strongly, so the true rate is probably higher, and may lie outside the range. A reaction may come first.", "150 °C": {"r²SCAN+rVV10": 2, "range_over_the_functionals": [2, 5]}, "300 °C": {"r²SCAN+rVV10": 6, "range_over_the_functionals": [6, 8]}}, "in_r²SCAN+rVV10": {"geometry": {"about": "A bond here is a distance within 0.4 Å of the sum of two covalent radii, or 0.3 Å with H.", "binding": "Its F is bonded to 1 Al of the surface.", "bonds_to_the_surface": {"adsorbate F (which had bonds to 1 C) to surface Al (which had bonds to 3 O)": {"ang": [1.89], "bond_index_ICOBI": [0.31]}}, "height_of_its_lowest_F_over_the_outermost_Al_and_O_ang": 2.24, "its_most_changed_bonds_free_and_adsorbed_ang": {"C–F": [[1.386, 1.461]], "C–H": [[1.09, 1.084], [1.09, 1.085], [1.091, 1.086]]}, "largest_move_in_the_slab_but_for_H_ang": {"Al": 0.26}, "shortest_distance_to_its_periodic_images_ang": 10.55}, "parts_of_the_energy_eV": {"straining_the_slab": 0.2, "straining_the_adsorbate": 0.08, "joining_the_two_in_those_shapes": -1.36}, "rVV10's_term_within_the_whole_eV": -0.16, "bader_charges_e": {"net_on_the_adsorbate's_atoms": -0.01, "at_its_closest_bonds_before_and_after": {"adsorbate F (which had bonds to 1 C)": [-0.67, -0.71], "surface Al (which had bonds to 3 O)": [2.55, 2.58]}}, "dipole_of_the_free_adsorbate_debye": 1.76, "shift_of_the_vacuum_level_on_adsorption_eV": -0.51, "vibrations": {"about": "Harmonic and unscaled. The slab is fixed but for atoms bonded to the adsorbate (unless 6.5 or more times as heavy as their partner), so some modes are partly the slab's. The zero-point change is with all of it fixed. The adsorbed list has only modes with over 12% of their kinetic energy on the adsorbate. Modes against the surface are rough, and those under 100 cm⁻¹ aren't listed.", "free_per_cm": [3110, 3108, 3020, 1490, 1489, 1478, 1195, 1195, 1053], "adsorbed_per_cm": [3206, 3189, 3067, 1473, 1461, 1458, 1186, 1175, 863, 450, 265, 183, 148, 124], "change_of_zero_point_energy_on_adsorption_eV": 0.05}, "structure": {"about": "In Å, from the slab's nearest atom, with z along the outward normal.", "cell_ang": [[12.576, 0.0, 0.0], [-6.288, 10.891, 0.0], [0.0, 0.0, 24.0]], "adsorbate": ["C 1.05 1.13 2.38", "H 0.88 2.03 1.81", "H 2.03 0.71 2.19", "H 0.82 1.22 3.44", "F 0.10 0.15 1.88"], "nearest_atoms_of_the_slab": ["Al 0.00 0.00 0.00", "O -0.26 1.64 -0.41", "O 2.30 2.05 -0.38", "O 1.56 -0.57 -0.41", "O -1.28 -1.05 -0.40", "O 0.69 4.08 -0.38", "Al 0.90 2.58 -1.54", "O 4.21 0.12 -0.39", "Al 2.68 0.52 -1.26", "Al 3.61 3.12 -0.37", "Al -0.89 4.68 -0.31", "O -2.90 0.97 -0.39"]}}, "orbital_levels_from_the_vacuum_eV": {"about": "A thin slab's edges differ from a thick crystal's, and may be those of either face. An empty level within 1.2 eV of the vacuum is left out.", "r²SCAN+rVV10": {"clean_slab_over_the_whole_zone": {"highest_filled": -6.63, "lowest_empty": -1.29}, "free_adsorbate": {"highest_filled": -8.42}, "with_the_adsorbate_on_the_mesh": {"highest_filled": -6.11, "shares_of_those_on_the_adsorbate": [0.0]}}, "HSE06": {"clean_slab_over_the_whole_zone": {"highest_filled": -7.37}, "free_adsorbate": {"highest_filled": -9.49}, "with_the_adsorbate_on_the_mesh": {"highest_filled": -6.85, "shares_of_those_on_the_adsorbate": [0.0]}}}, "runs_below": "They are those on the slab with its adsorbate, and any that ran out of memory. The references' had like inputs, and are left out with their warnings. The first steps were stopped after six on purpose, which the DFT code can call a failure.", "run_times": ["search for poses with the learned potential PET-MAD-S 1.6.0 and D3 (145 atoms): 894 s on 16 vCPUs (AMD EPYC).", "r²SCAN+rVV10 first steps from several poses in the DFT code, 3 runs (145 atoms): 80 to 293 s each on 8 vCPUs (AMD EPYC).", "r²SCAN+rVV10 relaxation, 3 runs (145 atoms): 36 to 123 s each on 8 vCPUs (AMD EPYC).", "r²SCAN+rVV10 forces at displaced structures, for vibrations, in the DFT code (145 atoms): 1,206 s on 8 vCPUs (AMD EPYC).", "r²SCAN+rVV10 single point, 2 runs (145 atoms): 120 to 131 s each on 8 vCPUs (AMD EPYC).", "rev-vdW-DF2 and RPBE single points (145 atoms): 32 s on 8 vCPUs (AMD EPYC).", "HSE06 single point (145 atoms): 12 s on one H200.", "ωB97M-V single point (145 atoms): 17 s on one H200."]}